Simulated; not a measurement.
{"formula": "Mn2P5O15", "space_group": "P2/c", "property": "Bader charges", "method": {"name": "r²SCAN+U (U = 1.7 eV on Mn), with Bader's analysis of the density", "program": "our DFT code", "known_error": "In our tests on over 100 crystals, our DFT code's and VASP's mean charges of an element differed by 0.01 e in the median, and by about 0.3 e at most, in perchlorates, where our DFT code's match a calculation with all the electrons."}, "notes": ["Sites are numbered by element in the order of the structure's list, and are given only where an element's atoms differ by 0.05 e or more.", "A Bader charge is not an oxidation state: in a salt it's usually smaller, and in an alloy it also counts how the atoms share the space.", "Our own script averages the atoms' charges, and gives any maximum of the density on a bond between two like atoms of a non-metal or metalloid to those atoms.", "Electrons between the atoms, as in an electride, count as an atom's unless the density has a maximum there.", "The remaining notes are on the crystal's structure and ground state.", "r²SCAN+U can choose the wrong magnetic order, or give one to a crystal that really has none."], "caution": "The crystal's structure or ground state is in some doubt; see the notes after the results.", "values": {"mean_charges_e": {"Mn": 1.85, "P": 3.89, "O": -1.54}, "charges_of_unlike_sites_e": {"O1": -1.6, "O2": -1.51, "O3": -1.51, "O4": -1.6, "O5": -1.52, "O6": -1.6, "O7": -1.52, "O8": -1.52}, "mean_basin_volumes_Å3": {"Mn": 9.1, "P": 2.8, "O": 15.9}}, "structure": {"cell": {"a": 5.326, "b": 8.012, "c": 13.317, "beta": 105.34}, "sites": [["Mn", "4g", 0.0862, 0.2141, 0.4721], ["P", "2e", 0, 0.4298, 0.25], ["P", "4g", 0.3441, 0.3279, 0.8907], ["P", "4g", 0.5069, -0.0121, 0.8598], ["O", "2f", 0.5, 0.0897, 0.25], ["O", "4g", 0.0626, 0.3366, 0.1628], ["O", "4g", 0.1464, 0.312, 0.9507], ["O", "4g", 0.2408, 0.4476, 0.7932], ["O", "4g", 0.2122, 0.0217, 0.5835], ["O", "4g", 0.3458, 0.1541, 0.828], ["O", "4g", 0.368, 0.1303, 0.4119], ["O", "4g", 0.3827, 0.3722, 0.5575]], "relaxed_in": "r²SCAN+U (U = 1.7 eV on Mn)", "starting_structure": "a calculated one from the Materials Project"}, "ground_state": {"method": "r²SCAN+U", "program": "our DFT code", "energy_above_hull_meV_per_atom": 32, "magnetic_order": "ferromagnetic", "kind_of_order_is_decided_in_this_method": false}, "notes_on_the_results": {"notes": ["The remaining notes are on the crystal's structure and ground state.", "The crystal's relaxation moved far from the starting structure.", "The magnetic order is undecided, since the lowest states are too close to rank with confidence.", "The ground state's Fermi level lies about 0.3 eV above a gap of about 0.5 eV, with 2 electrons between them for every 44 atoms, and about 0.2 eV below a gap of about 3.8 eV, with 2 holes between them for every 44 atoms. A functional without exact exchange, or a high symmetry, can spread out a carrier that the real crystal traps.", "The crystal comes out as a metal with its U, which suits insulators: a U favours moments, and an order of charges or orbitals that would open a gap can be missed."]}, "run_times": {"this_property": ["Our DFT code, r²SCAN+U single point with Bader charges (44 atoms, 168 k-points, spin-polarised): 3.3 min on 16 vCPUs (AMD EPYC)."]}}